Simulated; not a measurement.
{"material": "amorphous Ta₀.₇Al₀.₃O₂.₂ on Si", "family": "amorphous insulators on silicon, germanium and other cubic channels", "design": {"channel": "Si", "host": "Ta", "guest": "Al", "share": 0.3, "nitrogen": 0}, "what": "one cell of amorphous Ta₀.₇Al₀.₃O₂.₂", "formula": "Al9Ta21O66", "method": "Quenched from the melt with the learned potential PET-MAD, which also gave the vibrations, and relaxed with its cell in r²SCAN (our DFT code). The gap with vibrations is from one snapshot, so its difference from the gap at rest is noisy. A gap is at Γ. It passes over one filled level for every 20 anions, and up to as many empty ones that are spread over fewer than ten atoms. The optical permittivity is from r²SCAN in VASP.", "check_against_measurements": {"summary": "This method failed its check, against internal photoemission from one group on 12 channels and photoemission from seven groups on silicon. Between channels, a change in the insulator's conduction edge over the channel's valence edge was 0.68 eV off (root mean square), where 0.5 was allowed and predicting no change gives 0.70. A change of insulator was 0.69 eV off for electrons, against 0.64, and 0.87 for holes, against 0.92. Without silica, both were about twice as far off as predicting no change. Against internal photoemission, the conduction edges of insulators other than silica lay 0.5 eV too low on silicon, on average, and 0.5 eV too high on germanium. Barriers for holes were 0.7 eV too high on average, and Al₂O₃'s and HfO₂'s on silicon 0.9 to 2.3 eV too high. Nine of the alloy channels weren't compared, SiGe among them. The channel's gap, which the barrier for electrons subtracts, is unchecked, as are the density, the permittivity and the bonds.", "properties": {}}, "caveats": ["By our own rule, a cell is partly crystallised if its cations' strongest Bragg peak is over half a perfect crystal's. Glassy ones have 0.15 to 0.4 of it, and some lie between.", "The hybrid's gaps of these glasses can miss those of real films by about 2 eV either way. Silica's is 9.9 eV against a measured 8.9 (Afanas'ev and Stesmans, 2000)."], "quench_ps": 14.7, "partly_crystallised": false, "density_g_cm3": 6.134, "optical_permittivity_zz": 3.505, "gap_ev": {"r2scan": 3.996, "hse06": 5.088, "dielectric_dependent_pbe0": 6.194, "dielectric_dependent_pbe0_with_vibrations": 6.037}, "cations": {"Al": {"anions_around": 4.111, "median_bond_angstrom": 1.766}, "Ta": {"anions_around": 5.619, "median_bond_angstrom": 1.956}}, "largest_force_left_ev_angstrom": 0.048, "structure_from_learned_potential": {"lattice_angstrom": [[11.142, 0.0, 0.0], [0.0, 11.142, 0.0], [0.0, 0.0, 11.142]], "sites_fractional": [["Ta", 0.4105, 0.3728, 0.898], ["O", 0.0774, 0.1799, 0.0036], ["Ta", 0.11, 0.9702, 0.4316], ["O", 0.5017, 0.1485, 0.7591], ["O", 0.3595, 0.829, 0.208], ["O", 0.2485, 0.6106, 0.1678], ["Ta", 0.6827, 0.8144, 0.1793], ["Al", 0.9561, 0.7084, 0.0681], ["Ta", 0.0394, 0.0156, 0.0224], ["Ta", 0.8439, 0.3047, 0.7289], ["Ta", 0.2853, 0.8296, 0.8223], ["Ta", 0.6618, 0.0085, 0.4455], ["Ta", 0.1121, 0.333, 0.9389], ["O", 0.4551, 0.3866, 0.7398], ["O", 0.5054, 0.0469, 0.3316], ["O", 0.2438, 0.3815, 0.8469], ["O", 0.9176, 0.0152, 0.1352], ["O", 0.7, 0.6537, 0.2443], ["Al", 0.6915, 0.2138, 0.945], ["O", 0.1258, 0.7979, 0.7933], ["O", 0.5954, 0.1001, 0.9903], ["O", 0.4673, 0.5906, 0.2192], ["O", 0.3297, 0.7364, 0.9544], ["O", 0.8255, 0.7848, 0.1108], ["O", 0.6794, 0.344, 0.6554], ["O", 0.0536, 0.6283, 0.4449], ["Ta", 0.9408, 0.2578, 0.4179], ["O", 0.6369, 0.6163, 0.9098], ["O", 0.4783, 0.3567, 0.2077], ["Ta", 0.6263, 0.7786, 0.865], ["O", 0.4899, 0.9217, 0.5313], ["O", 0.0264, 0.3904, 0.4565], ["O", 0.8066, 0.2232, 0.0512], ["O", 0.7854, 0.6818, 0.4902], ["O", 0.2251, 0.5052, 0.5789], ["Ta", 0.3354, 0.4477, 0.1772], ["O", 0.8078, 0.4424, 0.8505], ["O", 0.7959, 0.3123, 0.3216], ["O", 0.7949, 0.0778, 0.3683], ["O", 0.3838, 0.1757, 0.5408], ["Ta", 0.823, 0.1463, 0.1995], ["O", 0.7063, 0.4552, 0.1101], ["O", 0.2867, 0.6633, 0.3978], ["O", 0.3572, 0.7674, 0.6869], ["Al", 0.8568, 0.8107, 0.5506], ["O", 0.6866, 0.9875, 0.1758], ["O", 0.744, 0.9207, 0.5576], ["Al", 0.0638, 0.5123, 0.5556], ["O", 0.4991, 0.6528, 0.501], ["O", 0.4662, 0.3961, 0.5124], ["Ta", 0.3963, 0.7002, 0.1151], ["O", 0.0182, 0.6411, 0.1913], ["O", 0.5606, 0.7783, 0.0644], ["O", 0.6144, 0.1447, 0.5312], ["O", 0.9999, 0.2955, 0.8065], ["O", 0.2883, 0.4361, 0.3426], ["O", 0.2932, 0.9966, 0.85], ["Ta", 0.3496, 0.5238, 0.4745], ["O", 0.972, 0.2071, 0.2514], ["O", 0.239, 0.9575, 0.5372], ["O", 0.2642, 0.037, 0.3264], ["O", 0.4985, 0.8982, 0.8666], ["Ta", 0.9523, 0.8288, 0.8366], ["O", 0.8765, 0.2377, 0.5764], ["Ta", 0.4502, 0.069, 0.8958], ["Ta", 0.1343, 0.6798, 0.3091], ["O", 0.9802, 0.8891, 0.4913], ["O", 0.1219, 0.8469, 0.3064], ["Al", 0.6874, 0.4753, 0.9519], ["O", 0.2213, 0.362, 0.0914], ["O", 0.91, 0.7705, 0.6889], ["Al", 0.4879, 0.7789, 0.6024], ["O", 0.0278, 0.8343, 0.0062], ["Al", 0.3049, 0.9765, 0.184], ["Al", 0.9437, 0.5275, 0.8384], ["O", 0.6414, 0.2054, 0.2103], ["O", 0.6066, 0.7559, 0.7027], ["Ta", 0.5298, 0.2788, 0.6195], ["O", 0.4064, 0.5018, 0.0111], ["O", 0.596, 0.3452, 0.9315], ["O", 0.7734, 0.8524, 0.875], ["O", 0.4193, 0.0365, 0.0973], ["O", 0.0272, 0.4714, 0.9631], ["O", 0.1832, 0.9795, 0.0921], ["Ta", 0.6511, 0.6494, 0.4032], ["O", 0.0541, 0.1269, 0.4481], ["O", 0.7717, 0.1859, 0.8127], ["O", 0.6418, 0.4806, 0.3823], ["Ta", 0.3821, 0.0369, 0.4594], ["Ta", 0.6484, 0.379, 0.2437], ["Al", 0.5545, 0.0799, 0.1642], ["O", 0.982, 0.9955, 0.857], ["O", 0.639, 0.8345, 0.3553], ["O", 0.9232, 0.6649, 0.9143], ["O", 0.9761, 0.5048, 0.6859], ["O", 0.3796, 0.219, 0.9535]]}, "structure_after_r2scan": {"lattice_angstrom": [[10.969, -0.184, -0.164], [-0.184, 11.34, -0.256], [-0.164, -0.256, 11.108]], "sites_fractional": [["Ta", 0.41, 0.3756, 0.903], ["O", 0.0878, 0.1788, 0.9729], ["Ta", 0.116, 0.9647, 0.4515], ["O", 0.4852, 0.1351, 0.7586], ["O", 0.3378, 0.8311, 0.183], ["O", 0.2624, 0.6009, 0.1742], ["Ta", 0.7001, 0.8214, 0.1746], ["Al", 0.969, 0.7287, 0.0738], ["Ta", 0.0347, 0.0258, 0.01], ["Ta", 0.83, 0.2939, 0.7312], ["Ta", 0.2925, 0.8188, 0.8214], ["Ta", 0.6581, 0.9984, 0.4419], ["Ta", 0.1115, 0.3349, 0.9231], ["O", 0.4467, 0.3748, 0.7416], ["O", 0.4977, 0.031, 0.3249], ["O", 0.2449, 0.3988, 0.8457], ["O", 0.884, 0.0534, 0.0721], ["O", 0.724, 0.6672, 0.2283], ["Al", 0.6823, 0.2215, 0.9542], ["O", 0.1281, 0.7786, 0.7866], ["O", 0.5854, 0.1077, 0.9968], ["O", 0.4916, 0.6368, 0.2444], ["O", 0.3355, 0.7246, 0.9482], ["O", 0.8603, 0.821, 0.1389], ["O", 0.67, 0.3223, 0.6583], ["O", 0.0541, 0.6114, 0.4418], ["Ta", 0.9432, 0.241, 0.4275], ["O", 0.6322, 0.6147, 0.895], ["O", 0.4945, 0.3726, 0.1882], ["Ta", 0.624, 0.7776, 0.8673], ["O", 0.4924, 0.9088, 0.5219], ["O", 0.0303, 0.3755, 0.4729], ["O", 0.7745, 0.2604, 0.0837], ["O", 0.7691, 0.6942, 0.4745], ["O", 0.2357, 0.5065, 0.5815], ["Ta", 0.3393, 0.4437, 0.1745], ["O", 0.8091, 0.4433, 0.8403], ["O", 0.813, 0.3076, 0.3172], ["O", 0.7884, 0.0826, 0.3738], ["O", 0.36, 0.1848, 0.5424], ["Ta", 0.8095, 0.1418, 0.2029], ["O", 0.7154, 0.4761, 0.1003], ["O", 0.2914, 0.6591, 0.4037], ["O", 0.3623, 0.7619, 0.682], ["Al", 0.8488, 0.8113, 0.5531], ["O", 0.6842, 0.9946, 0.1728], ["O", 0.7477, 0.9293, 0.5577], ["Al", 0.0714, 0.5089, 0.5605], ["O", 0.5064, 0.6459, 0.4998], ["O", 0.4728, 0.3968, 0.5132], ["Ta", 0.4006, 0.699, 0.1145], ["O", 0.0307, 0.6437, 0.1814], ["O", 0.5675, 0.7782, 0.0602], ["O", 0.5748, 0.125, 0.525], ["O", 0.9996, 0.3, 0.7889], ["O", 0.3012, 0.4337, 0.3401], ["O", 0.2784, 0.9827, 0.8645], ["Ta", 0.3589, 0.5257, 0.4781], ["O", 0.9701, 0.1703, 0.2619], ["O", 0.252, 0.9613, 0.555], ["O", 0.2659, 0.0256, 0.3429], ["O", 0.4909, 0.8976, 0.8681], ["Ta", 0.9612, 0.8165, 0.8316], ["O", 0.8654, 0.2249, 0.5777], ["Ta", 0.4389, 0.0656, 0.8968], ["Ta", 0.1373, 0.6733, 0.3162], ["O", 0.9864, 0.8818, 0.5124], ["O", 0.1225, 0.8359, 0.3269], ["Al", 0.6915, 0.484, 0.9432], ["O", 0.2268, 0.3555, 0.0849], ["O", 0.8867, 0.7597, 0.6912], ["Al", 0.4931, 0.7757, 0.5971], ["O", 0.0431, 0.8463, 0.0036], ["Al", 0.2908, 0.98, 0.1889], ["Al", 0.9504, 0.5293, 0.8416], ["O", 0.6271, 0.2015, 0.2306], ["O", 0.6128, 0.7673, 0.702], ["Ta", 0.5073, 0.274, 0.6154], ["O", 0.4142, 0.5113, 0.0223], ["O", 0.5957, 0.3511, 0.929], ["O", 0.7765, 0.8411, 0.8959], ["O", 0.4017, 0.042, 0.0976], ["O", 0.0258, 0.464, 0.9659], ["O", 0.1502, 0.0138, 0.1318], ["Ta", 0.6419, 0.6426, 0.3715], ["O", 0.0569, 0.1174, 0.4647], ["O", 0.7721, 0.1849, 0.8321], ["O", 0.6579, 0.4797, 0.355], ["Ta", 0.3924, 0.0393, 0.4699], ["Ta", 0.672, 0.3715, 0.2175], ["Al", 0.5431, 0.0762, 0.1699], ["O", 0.9877, 0.9804, 0.8391], ["O", 0.6454, 0.8436, 0.341], ["O", 0.93, 0.6652, 0.9238], ["O", 0.9968, 0.5226, 0.6947], ["O", 0.3748, 0.2248, 0.9463]]}, "run_times": ["r²SCAN and HSE06 on the channel's crystal in our DFT code (8 atoms): 26 s on 16 vCPUs (Intel Xeon).", "melt, quench and vibrations of the glass with PET-MAD, 6 runs (96 atoms): 1,826 to 2,094 s each on 4 vCPUs (AMD EPYC).", "r²SCAN relaxation of the glass in our DFT code, 6 runs (96 atoms): 164 to 780 s each on 16 vCPUs (AMD EPYC).", "levels of the glass in our DFT code, once with HSE06 and twice with dielectric-dependent PBE0, 6 runs (96 atoms): 174 to 640 s each on 16 vCPUs (AMD EPYC, Intel Xeon).", "melt and quench of the insulator on the channel with PET-MAD, 10 runs (219 atoms): 446 to 1,293 s each on 16 vCPUs (AMD EPYC, Intel Xeon).", "r²SCAN relaxation of the stack in our DFT code, 10 runs (219 atoms): 100 to 221 s each on 16 vCPUs (AMD EPYC, Intel Xeon)."]}